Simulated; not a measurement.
{"formula": "Mg2RhP", "space_group": "Amm2", "property": "band gap", "method": {"name": "HSE06, without phonons or spin–orbit coupling", "program": "dft", "known_error": "In our tests HSE06 closed several narrow gaps, of up to 0.3 eV, and an optical one of 0.75 eV. A zero can also be false where the real crystal has a lower symmetry."}, "structure": {"cell": {"a": 3.349, "b": 4.087, "c": 9.959}, "sites": [["Mg", "2a", 0, 0, 0], ["Mg", "2b", 0.5, 0, 0.2991], ["Rh", "2a", 0, 0, 0.7195], ["P", "2b", 0.5, 0, 0.5674]], "relaxed_in": "r²SCAN", "starting_structure": "a calculated one from the Alexandria database"}, "values": {"band_gap_eV": 0.0}, "ground_state": {"method": "r²SCAN", "program": "dft", "energy_above_hull_meV_per_atom": 114, "band_gap_eV": 0.0, "magnetic_order": "none"}, "run_times": {"this_property": ["HSE06 single point with band energies (4 atoms, 256 k-points, bands at 8 k-points): 19 s on 16 vCPUs (Intel Xeon)."]}}